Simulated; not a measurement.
{"formula": "ThZnGe2", "space_group": "I4/mmm", "property": "relaxed structure and formation energy", "method": {"name": "r²SCAN", "program": "our DFT code", "known_error": "On alloys and other crystals with few anions or none in our tests, it missed measured formation enthalpies by 0.05 eV per atom and volumes by 1.5% on average. Its competing phases and elements may have used any of our builds. Put on one zero, their energies agreed within 0.13 meV per atom in nine of ten, but about one magnetic run in fifty ended in another state."}, "notes": ["A learned potential took the relaxation's first steps, and DFT finished it. No distortion of lower symmetry was looked for, except any that an order of spins or orbitals brings, so the crystal may be unstable against one.", "The values with spin–orbit coupling rest on a further run, with no atom moved. All the others leave it out. In our tests on ThN and ThTe, the coupling raised the formation energy by 0.01 eV per atom in our DFT code, but by 0.06 and 0.03 in VASP.", "The hull is built from a list of measured and predicted phases of these elements, in the same method. Most of those were relaxed by a learned potential and then loosely by DFT, which in a few left the potential's cell as it was.", "In our tests the cohesive energies of Th to Cm missed by up to 1 eV per atom.", "The states at the Fermi level are averaged over about 0.1 eV.", "A label such as Ge1 counts that element's sites, in the structure's order.", "The formation energy is relative to fcc Th, hcp Zn and diamond Ge.", "Our list of phases has no other structure of this formula, so none was compared.", "Thorium has no stable isotope, so this crystal is radioactive."], "values": {"formation_energy_eV_per_atom": -0.558, "energy_above_hull_meV_per_atom": 0, "cohesive_energy_eV_per_atom": 4.35, "band_gap_eV": 0.0, "states_at_fermi_level_per_eV_per_atom": 0.12, "unenhanced_sommerfeld_coefficient_mJ_per_K2_per_mol_of_atoms": 0.29, "density_g_per_cm3": 8.72, "volume_Å3_per_atom": 21.08, "magnetic_order": "none", "formation_energy_with_spin_orbit_eV_per_atom": -0.557, "band_gap_with_spin_orbit_eV": 0.0, "states_at_fermi_level_with_spin_orbit_per_eV_per_atom": 0.12, "dimensions_of_bonding": 3, "is_polar": false, "nearest_neighbours_Å": {"Zn–Ge": 2.6, "Ge–Ge": 2.87, "Th–Ge": 3.08}, "neighbours": {"Th": "8 Ge (4 at 3.08 and 4 at 3.10 Å) and 4 Zn at 3.47 Å", "Zn": "4 Ge at 2.60 Å, 4 Zn at 2.87 Å and 4 Th at 3.47 Å", "Ge1": "4 Ge at 2.87 Å and 4 Th at 3.08 Å", "Ge2": "4 Zn at 2.60 Å and 4 Th at 3.10 Å"}, "lowest_mixture_of_other_formulas": [{"formula": "ThZnGe", "space_group": "P-6m2", "share_of_atoms": 0.75, "formation_energy_eV_per_atom": -0.692, "structure_is_from": "Alexandria"}, {"formula": "Ge", "share_of_atoms": 0.25}], "energy_above_that_mixture_meV_per_atom": -39}, "structure": {"cell": {"a": 4.052, "c": 20.54}, "sites": [["Th", "4e", 0, 0, 0.1129], ["Zn", "4d", 0, 0.5, 0.25], ["Ge", "4c", 0, 0.5, 0], ["Ge", "4e", 0, 0, 0.3294]], "relaxed_in": "r²SCAN", "before_relaxation": {"source": "a calculated one from the Alexandria database", "space_group": "I4/mmm", "cell": {"a": 4.096, "c": 20.305}, "sites": [["Th", "4e", 0, 0, 0.1143], ["Zn", "4d", 0, 0.5, 0.25], ["Ge", "4c", 0, 0.5, 0], ["Ge", "4e", 0, 0, 0.3326]]}}, "notes_on_the_results": {"notes": ["The relaxed crystal is itself among the listed phases, one from Alexandria.", "No lower state came from starting with parallel spins.", "It has no gap, as the valence and conduction bands overlap, by at least 0.64 eV.", "With spin–orbit coupling it has no gap, as the valence and conduction bands overlap by at least 0.59 eV. Without it there is none, as they overlap by at least 0.64 eV. The two overlaps come from different k-points, so a change in them needn't all be the coupling's."]}, "run_times": {"relaxation_and_ground_state": ["The learned potential PET-MAD, first guess at the structure, which DFT may not use (8 atoms): 12 s on 4 vCPUs (Intel Xeon).", "Our DFT code, r²SCAN single point, 5 runs (8 atoms): from 6 s (243 k-points, light settings) to 30 s (243 k-points, spin-polarised, light settings) on 4 vCPUs (Intel Xeon), summing to 73 s.", "Our DFT code, r²SCAN relaxation (8 atoms, 243 k-points, 5 steps): 20 s on 4 vCPUs (Intel Xeon).", "Our DFT code, r²SCAN single point with band energies, 2 runs (8 atoms, 256 k-points): 10 s (bands at 157 k-points) and 25 s (bands at 461 k-points) on 16 vCPUs (Intel Xeon).", "Our DFT code, r²SCAN single point with band energies, 2 runs (8 atoms, 256 k-points): 9 s (bands at 15 k-points) and 12 s (bands at 24 k-points) on 4 vCPUs (Intel Xeon).", "Our DFT code, r²SCAN single point with density of states (8 atoms, 147 k-points, 1,176-point k-mesh for the density of states): 19 s on 4 vCPUs (Intel Xeon).", "Our DFT code, r²SCAN+SOC single point with density of states (8 atoms, 147 k-points, 1,176-point k-mesh for the density of states): 21 s on 16 vCPUs (Intel Xeon).", "Our DFT code, r²SCAN+SOC single point with band energies (8 atoms, 147 k-points, bands at 11 k-points): 11 s on 16 vCPUs (Intel Xeon).", "Together these used 28 vCPU-minutes."]}}